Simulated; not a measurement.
{"film": "amorphous In–Ga–Zn oxide (In:Ga:Zn = 1:1:4)", "defect": "an oxygen vacancy", "method": "Plane-wave PAW DFT in VASP 6.6.1, with the potentials In_d, Ga_d_GW, Zn, O and H, at 450 eV, in a periodic amorphous cell of about 72 metal atoms, made self-consistent at the one k-point (¼, ¼, ¼). Each run begins with a rough one in PBEsol, which in a charged cell gives a BRMIX warning, as it starts from neutral atoms. Every run is a single point at a structure that r²SCAN relaxed in our DFT code, in a cell that a learned potential had quenched. A defect's structure is a minimum from a search about one site. It needn't be the lowest there, nor its charge the stable one. The cell has one defect for about 100 O, and a uniform background cancels any charge. Its O are matched to the perfect film's by the least movement, which also names any vacant site, and a distance from the defect is from the nearest of that site and its H. The O K edge is the absorption of X-rays by one O's 1s electron, in the dipole approximation, as the mean of three polarisations. The cell is made self-consistent, without spin, with a whole 1s electron or half of one taken from that O and from the cell, in the meta-GGA r²SCAN or LAK. With that density held, the empty levels are found at four special k-points. A line's energy is its level, plus the cost in total energy of the whole hole in the same functional, plus one constant for each method, which puts crystalline ZnO's highest peak at 537.6 eV, the median of seven published spectra, which span 1.1 eV. Lines are Gaussians, 1 eV wide at half height, and there are no vibrations or excitations of a second electron. Everything is for 528 to 548 eV. The edge is where the cross-section first reaches 0.25 Mb, the mean energy is weighted by it, and a peak is a maximum that stands out by 3% of the highest. An initial-state shift is the depth of r²SCAN's 1s level with no hole, less the mean in the perfect cell. For that, the levels of the half of the atoms that lie furthest from the defect are aligned with the perfect cell's. The O is the hydroxyl's, or at a vacancy the one within 4 Å whose level the vacancy changes most, up or down. It's compared with the O at the same site of the perfect film. A film's spectrum would be the mean over all its O. The initial-state shifts aren't corrected for the charged defect's periodic images or background. In, Ga and Zn count as bonded to O within 2.65, 2.35 and 2.5 Å, and to H within 2.45, 2.2 and 2.25, and H to O within 1.3.", "film's_making": "The film is modelled by 6 cubic, periodic and stoichiometric cells of 156 atoms, with no surface and no hydrogen of their own. A learned potential cooled each from a melt, at 10 K/ps from 1,900 to 700 K, at no pressure. 2 more of this film's cells were dropped for beginning to crystallise. r²SCAN relaxed the cells to zero pressure, though a cube keeps a shear stress of about 1 GPa, and aged them: it put a vacancy (neutral, and +2) or a proton at each O, or a hydride beside each metal atom, relaxed, undid that and relaxed again, and kept any form that was over 0.04 eV lower with no O–O or metal–metal bond. A wider search can still find lower ones. A sputtered or ALD film isn't made so, and its structure may differ.", "known_errors": "At three sites in r²SCAN with a whole hole, a 3×3×3 mesh in place of the four k-points changed the cross-section by 1% on average, and moved the edge and peaks by at most 0.1 eV, though a faint peak can come or go. No larger cell was tried, and no second code has repeated a spectrum.", "lab_check": "Six measured peaks of crystalline β-Ga₂O₃, In₂O₃ and Mg(OH)₂ were compared with our nearest ones. On the scale that we had fixed beforehand, from the highest peaks of ZnO and MgO, r²SCAN's with a whole hole were 1.0 eV off on average, or 30% of the peaks' spacing, which misses our bar of 15%. That matched different peaks of MgO, so after seeing the spectra we set the scale here on ZnO alone. On it the miss is 0.5 eV (15%) with a whole hole in either functional, which is no fresh test. Half a hole does as well on the oxides, but gives no separate first peak in the hydroxide. The heights weren't checked, and we found no measured spectrum of a film like these or of a defect.", "series": "O K edges: oxygen vacancies in amorphous In–Ga–Zn oxide (In:Ga:Zn = 1:1:4)", "cell": {"name": "cell 3, site 128", "atoms_with_no_defect": "In12 Ga12 Zn48 O84", "side_Å": 12.46, "film's_density_g/cm³": 5.7}, "charge": "+2", "metals_about_the_vacant_site_in_the_perfect_film": "InZn3", "atoms_within_4_Å_of_the_defect_or_described_below,_by_their_numbers_in_this_cell,_xyz_in_Å": "the vacant site: 0.00 0.00 0.00; Zn 62: 0.59 1.62 0.99; Zn 39: 1.08 -1.58 -1.28; In 0: 0.04 -1.40 1.99; O 102: -1.39 1.93 0.62; O 97: 1.69 -1.83 0.51; Zn 44: -1.90 1.28 -1.15; O 107: 0.72 0.45 2.61; O 75: -2.50 -0.53 -1.27; O 118: 1.64 2.39 -0.57; O 110: -2.00 -0.40 2.15; O 94: -1.13 -2.78 1.10; O 76: -0.36 -2.65 -1.89; Zn 32: -2.84 -1.60 0.48; O 125: 3.10 0.63 1.17; O 104: -0.81 2.03 -2.62; Ga 23: -2.07 1.46 2.32; O 131: 1.64 -0.83 -2.92; Ga 19: -2.05 -1.93 -2.44; Zn 51: 2.61 -0.24 2.87; Zn 57: 3.71 -1.09 0.55; O 101: 0.36 3.49 1.82", "O": "atom 102", "is": "the most changed O within 4 Å", "neighbours_(and_how_many_O_each_metal_has)": "Ga at 1.89 Å (4 O), Zn at 1.96 Å (4 O), Zn at 2.04 Å (4 O), Zn at 2.09 Å (5 O)", "from_the_defect_Å": 2.46, "in_the_perfect_film": "Ga at 1.84 Å (4 O), Zn at 1.92 Å (5 O), Zn at 1.95 Å (4 O)", "moved_from_there_Å": 0.6, "initial-state_shift_in_r²SCAN_eV": 0.58, "of_which_the_change_from_the_perfect_film_eV": 1.05, "absorption_in_the_perfect_film": {"cross-section_in_Mb_at_every_0.5_eV_from_528_eV": {"r²SCAN, whole hole": "0.00 0.00 0.00 0.00 0.01 0.02 0.07 0.16 0.27 0.45 0.65 0.74 0.84 0.91 0.90 0.86 0.80 0.75 0.77 0.83 0.76 0.65 0.58 0.52 0.48 0.48 0.48 0.48 0.48 0.43 0.40 0.39 0.37 0.39 0.43 0.44 0.40 0.39 0.39 0.42 0.43", "r²SCAN, half a hole": "0.00 0.00 0.00 0.01 0.02 0.06 0.11 0.17 0.26 0.42 0.59 0.67 0.79 0.95 1.01 0.94 0.84 0.81 0.94 1.00 0.92 0.83 0.75 0.65 0.61 0.61 0.61 0.63 0.60 0.55 0.51 0.45 0.43 0.47 0.50 0.48 0.46 0.45 0.48 0.49 0.46", "LAK, whole hole": "0.00 0.00 0.00 0.00 0.01 0.03 0.08 0.17 0.29 0.47 0.65 0.73 0.84 0.90 0.88 0.84 0.77 0.72 0.75 0.81 0.72 0.61 0.55 0.51 0.47 0.46 0.47 0.47 0.46 0.41 0.39 0.38 0.37 0.39 0.43 0.42 0.38 0.37 0.38 0.41 0.43"}, "peaks_in_eV_(and_Mb)": {"r²SCAN, whole hole": "534.6 (0.91), 537.5 (0.83), 545.2 (0.44)", "r²SCAN, half a hole": "534.9 (1.01), 537.4 (1.00), 545.0 (0.50)", "LAK, whole hole": "534.5 (0.90), 537.4 (0.81), 545.2 (0.43)"}, "edge_eV": {"r²SCAN, whole hole": 531.91, "r²SCAN, half a hole": 531.95, "LAK, whole hole": 531.86}, "mean_energy_eV": {"r²SCAN, whole hole": 538.78, "r²SCAN, half a hole": 539.03, "LAK, whole hole": 538.74}}, "absorption_with_the_defect": {"cross-section_in_Mb_at_every_0.5_eV_from_528_eV": {"r²SCAN, whole hole": "0.00 0.00 0.00 0.00 0.00 0.00 0.02 0.07 0.17 0.30 0.49 0.69 0.85 0.99 1.18 1.30 1.21 0.99 0.80 0.67 0.65 0.67 0.65 0.64 0.57 0.52 0.48 0.40 0.32 0.31 0.35 0.37 0.33 0.30 0.31 0.33 0.34 0.32 0.34 0.39 0.43", "r²SCAN, half a hole": "0.00 0.00 0.00 0.00 0.00 0.02 0.06 0.14 0.21 0.31 0.43 0.55 0.68 0.81 1.11 1.41 1.40 1.26 1.05 0.90 0.89 0.88 0.87 0.80 0.73 0.69 0.62 0.51 0.43 0.44 0.47 0.43 0.37 0.36 0.37 0.38 0.36 0.37 0.41 0.45 0.47", "LAK, whole hole": "0.00 0.00 0.00 0.00 0.00 0.01 0.03 0.09 0.20 0.33 0.51 0.67 0.82 0.99 1.21 1.29 1.16 0.93 0.74 0.63 0.63 0.63 0.63 0.61 0.54 0.50 0.46 0.39 0.31 0.30 0.34 0.36 0.32 0.30 0.30 0.32 0.33 0.32 0.35 0.38 0.41"}, "peaks_in_eV_(and_Mb)": {"r²SCAN, whole hole": "535.5 (1.30), 543.3 (0.37)", "r²SCAN, half a hole": "535.7 (1.44), 543.0 (0.47)", "LAK, whole hole": "535.4 (1.29), 543.4 (0.36)"}, "edge_eV": {"r²SCAN, whole hole": 532.34, "r²SCAN, half a hole": 532.23, "LAK, whole hole": 532.22}, "mean_energy_eV": {"r²SCAN, whole hole": 538.5, "r²SCAN, half a hole": 538.78, "LAK, whole hole": 538.45}}, "change_from_the_perfect_film_eV": {"edge": {"r²SCAN, whole hole": 0.43, "r²SCAN, half a hole": 0.28, "LAK, whole hole": 0.36}, "mean energy": {"r²SCAN, whole hole": -0.28, "r²SCAN, half a hole": -0.25, "LAK, whole hole": -0.29}}, "run_times": ["r²SCAN ground state, with core levels and field gradients, in VASP, 2 runs (155 to 156 atoms): 360 to 456 s each on 16 vCPUs (AMD EPYC, Intel Xeon).", "r²SCAN single point with a core hole, and its absorption at that density, in VASP, 2 runs (155 to 156 atoms): 1,199 to 1,781 s each on 16 vCPUs (AMD EPYC).", "r²SCAN single point with half a core hole, and its absorption at that density, in VASP, 2 runs (155 to 156 atoms): 1,664 to 1,698 s each on 16 vCPUs (AMD EPYC, Intel Xeon).", "LAK single point with a core hole, and its absorption at that density, in VASP, 2 runs (155 to 156 atoms): 1,544 to 2,401 s each on 16 vCPUs (AMD EPYC, Intel Xeon).", "LAK ground state, with core levels and field gradients, in VASP, 2 runs (155 to 156 atoms): 704 to 843 s each on 16 vCPUs (AMD EPYC)."]}